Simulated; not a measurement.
{"formula": "RbCdCl3", "space_group": "Pnma", "property": "point defect", "of": {"defect": "Li on Cd's site"}, "method": {"name": "DD-RSH-CAM supercell at one k-point, with the atoms held where r²SCAN+rVV10 left them after a search in PBEsol, and corrected for its size", "program": "VASP 6.6.1, with our DFT code for the band gap and the permittivities, and pydefect 0.10.1 for the correction", "known_error": "Four deep acceptors' levels were 0.4 to 1.2 eV deeper than measured."}, "notes": ["Charges from +1 to −1 were calculated, in a supercell of 60 atoms whose images lie 9.7 Å apart. There, at one mean-value k-point, away from Γ, VASP relaxed twelve defect structures with PBEsol, and then, with r²SCAN+rVV10, the best at each charge that the defect held. A relaxation stops, often at its first step in the second functional, once it is predicted to gain under 4 meV more in the first or 8 meV in the second, and that gain is counted. One that runs out of steps may have up to 50 meV left. The size correction (after Kumagai and Oba) uses a static permittivity of 5.5 to 7.6 by axis.", "This Li has no valence electron left to give once the defect's charge is −1, so at +1 the further holes are on the host's atoms. Only the nearest neighbours are listed, so longer bonds may be left out.", "The remaining notes are on the crystal's structure and ground state.", "The gap of a halide in r²SCAN+rVV10 is typically 25 to 35% too narrow, by our tests."], "caution": "Some of these results are doubtful; see the notes after them.", "structure": {"cell": {"a": 8.882, "b": 4.017, "c": 14.893}, "sites": [["Rb", "4c", 0.0745, 0.25, 0.1736], ["Cd", "4c", 0.334, 0.25, 0.9434], ["Cl", "4c", 0.2125, 0.25, 0.7909], ["Cl", "4c", 0.331, 0.25, 0.5043], ["Cl", "4c", 0.4737, 0.25, 0.1012]], "relaxed_in": "r²SCAN+rVV10", "starting_structure": "a measured one from the Crystallography Open Database"}, "values": {"host_band_gap_eV": 7.05, "stable_charges": [1, -1], "further_charges_may_be_stable": true, "transition_levels": [{"charges": "+1/-1", "above_valence_band_eV": 2.15, "below_conduction_band_eV": 4.9}]}, "ground_state": {"method": "r²SCAN+rVV10", "program": "our DFT code", "energy_above_hull_meV_per_atom": 0, "magnetic_order": "none"}, "notes_on_the_results": {"notes": ["VASP then ran DD-RSH-CAM on three of the defect's structures and on the perfect cell, with the atoms held. Those are the states that were stable in r²SCAN or might become so, and the hybrid hasn't tested any other charge. The valence-band top is the perfect cell's highest level, moved by r²SCAN's step from its k-point to the true top, and the gap of 7.1 eV is DD-RSH-CAM's by our DFT code. DD-RSH-CAM's share of exact exchange falls from 100% at short range to 34% at long range, which is the inverse of the crystal's electronic permittivity, and is half way between at 0.4 Å.", "As the Fermi level rises through the gap, the defect's charge goes from +1 to −1. (+1/−1) lies 2.15 eV above the valence-band top and 4.90 eV below the conduction-band bottom. It takes more than one electron at once, but there the charge 0 lies 0.01 eV higher, so near that a negative U isn't shown.", "Counting from the valence-band top, the study from r²SCAN+rVV10's energies, in HSE06's gap of 5.1 eV, has (+1/0) at 0.59 eV; (0/−1) at 1.03 eV. That puts (+1/0) 4.53 eV and (0/−1) 4.09 eV below HSE06's conduction-band bottom.", "At a charge of −1, it has 5 Cl at 2.38 to 2.78 Å, where Cd had 6 Cl at 2.52 to 2.72 Å (of which 1 Cl is now 2.95 Å away). At a charge of +1, it has 5 Cl at 2.29 to 2.81 Å, where Cd had 6 Cl at 2.52 to 2.72 Å (of which 1 Cl is now 3.04 Å away), and lies 0.8 Å off the site, and 2 Cl atoms have moved 0.9 Å off their sites, and two Cl have formed a bond of 1.99 Å.", "At a charge of +1, DD-RSH-CAM leaves a force of 1.0 eV/Å, net of any in the perfect cell, on an atom, so that state might gain up to some tenths of an eV by relaxing.", "The remaining notes are on the crystal's structure and ground state.", "Learned potentials relaxed some other structures of this formula and put them higher, and DFT didn't calculate them, so one may still be lower."]}, "run_times": {"this_property": ["Our DFT code, r²SCAN DFPT permittivity and Born charges with their ground state (20 atoms, 20 k-points, further k-points of its own for the field's response): 18 s on 16 vCPUs (AMD EPYC).", "Our DFT code, RPA@r²SCAN dielectric matrix at one q-point with its ground state (20 atoms, 2 k-points, 2,217 empty bands, 100 eV screening cutoff): 77 s on 16 vCPUs (AMD EPYC).", "Our DFT code, DD-RSH-CAM single point (20 atoms, 18 k-points): 2.0 min on 16 vCPUs (AMD EPYC).", "Our DFT code, DD-RSH-CAM's screened stand-in single point with band energies (20 atoms, 18 k-points, bands at 2 k-points): 3.2 min on 16 vCPUs (AMD EPYC).", "Our DFT code, r²SCAN single point, 2 runs (20 atoms): 18 s (20 k-points) and 30 s (84 k-points) on 4 vCPUs (AMD EPYC).", "Our DFT code, r²SCAN single point with band energies, 2 runs (20 atoms, 20 k-points): 10 s (bands at 22 k-points) and 18 s (bands at 61 k-points) on 16 vCPUs (AMD EPYC).", "Our DFT code, HSE06 single point with band energies (20 atoms, 18 k-points, bands at 2 k-points): 2.5 min on 16 vCPUs (AMD EPYC).", "Our DFT code, r²SCAN single point with band energies (20 atoms, 32 k-points, bands at 4 k-points): 23 s on 4 vCPUs (AMD EPYC).", "Our DFT code, r²SCAN DFPT Γ-point phonons, permittivity and Born charges with their ground state (20 atoms, 20 k-points, further k-points of its own for the field's response): 61 s on 16 vCPUs (AMD EPYC).", "pydefect, finite-size charge corrections, 13 runs: 2 to 3 s each on 4 vCPUs, summing to 32 s.", "Its runs, timed or not, include those on the perfect crystal, and the semilocal search for the defect's structures."]}}